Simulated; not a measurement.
{"formula": "Rh4SnSb3", "space_group": "Pm", "property": "orbital make-up of the electronic states", "method": {"name": "r²SCAN, with Löwdin's projections of the states", "program": "our DFT code", "known_error": "In our tests on 61 crystals, our DFT code and VASP agreed within 0.05 eV on a centre and 1 point on a share nine times in ten, but another choice of orbitals often changes a share by 10 to 60% of itself, and typically moves a centre by 0.1 eV, or by 0.3 for an early metal's d and 0.7 for a metal's p."}, "notes": ["Our DFT code projects the states on free atoms' orbitals, made orthogonal by Löwdin's method, and our own script averages over energy, so counts and shares are approximate.", "A shell's centre is the mean energy of the middle 80% of its filled states, over all its element's atoms, and its marks are the means around their 10% and 90% points. Its count includes its share of the bonds, so a formally empty shell has one too.", "Energies are from the Fermi level, and states are counted down to −12 eV, or −17 for Sn 5s, Sn 5p, Sb 5s and Sb 5p. A shell may have gaps between its marks, so its centre is a mean and needn't be a level. Weight in a distant band can pull a mark far out, and the centre too.", "Densities of states are of both spins, and are converged to about 5%, except beside narrow peaks and in dips. Those at the Fermi level are averaged over about 0.1 eV, so beside a steep edge they take in its tail.", "The rest of the states lies in shells that aren't named, such as most elements' outer s, or in no orbital, as between the atoms. Most metals' empty p shells aren't projected on, so their neighbours' counts and shares take in part of that weight.", "These states are calculated without spin–orbit coupling, which would split Sb 5p and Sn 5p."], "values": {"filled_shells": {"Rh 4d": {"electrons_per_atom": 8.5, "centre_eV": -2.92, "lower_mark_eV": -5.1, "upper_mark_eV": -1.3}, "Sn 5s": {"electrons_per_atom": 1.4, "centre_eV": -8.01, "lower_mark_eV": -9.5, "upper_mark_eV": -3.7}, "Sn 5p": {"electrons_per_atom": 2.5, "centre_eV": -3.72, "lower_mark_eV": -7.4, "upper_mark_eV": -1.2}, "Sb 5s": {"electrons_per_atom": 1.6, "centre_eV": -10.34, "lower_mark_eV": -11.9, "upper_mark_eV": -5.4}, "Sb 5p": {"electrons_per_atom": 3.1, "centre_eV": -4.31, "lower_mark_eV": -6.8, "upper_mark_eV": -1.4}}, "states_at_the_fermi_level_per_eV_per_atom": 0.42, "mean_states_per_eV_per_atom_in_ranges_from_the_fermi_level": {"−1.5 to 0 eV": 0.52, "−0.3 to 0 eV": 0.29, "0 to 0.3 eV": 0.39, "0 to 1.5 eV": 0.41}, "shares_at_the_fermi_level_percent": {"Rh 4d": 66, "Sb 5p": 19, "Sb 5s": 5, "Sn 5p": 5, "Sn 5s": 1, "the rest": 4}, "states_at_the_fermi_level_per_eV_per_atom_of_its_element": {"Rh 4d": 0.55, "Sn 5s": 0.044, "Sn 5p": 0.16, "Sb 5s": 0.057, "Sb 5p": 0.21}}, "structure": {"cell": {"a": 5.902, "b": 3.901, "c": 6.434, "beta": 90.02}, "sites": [["Rh", "1a", 0, 0, 0], ["Rh", "1a", 0.4969, 0, 0.8961], ["Rh", "1b", 0.0129, 0.5, 0.3904], ["Rh", "1b", 0.5071, 0.5, 0.4949], ["Sn", "1a", 0.8061, 0, 0.6028], ["Sb", "1a", 0.3074, 0, 0.2866], ["Sb", "1b", 0.1973, 0.5, 0.7821], ["Sb", "1b", 0.7034, 0.5, 0.1042]], "relaxed_in": "r²SCAN", "starting_structure": "a calculated one from the Open Quantum Materials Database"}, "ground_state": {"method": "r²SCAN", "program": "our DFT code", "energy_above_hull_meV_per_atom": 0, "magnetic_order": "none"}, "notes_on_the_results": {"notes": ["Within 1.5 eV of the Fermi level the density of states, per eV and atom and averaged over about 0.1 eV, is highest (1.02) at −1.35 eV. Within 1.5 eV of the Fermi level it is lowest (0.17) at −0.35 eV."]}, "run_times": {"this_property": ["Our DFT code, r²SCAN single point with density of states (8 atoms, 324 k-points, 1,870-point k-mesh for the density of states): 64 s on 16 vCPUs (AMD EPYC)."]}}